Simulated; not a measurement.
{"formula": "Pd5Sn2", "space_group": "Ibam", "property": "plasma frequency and Fermi velocity", "method": {"name": "r²SCAN", "program": "The DFT code and BoltzTraP2 26.3.1", "known_error": "In our tests on 28 metals, its plasma frequencies missed the measured ones by 13% in the median and were mostly too high, most of all in the magnets Fe and FeSn, at 1.7 and 2.6 times the measured."}, "notes": ["BoltzTraP2 interpolated the bands from 2758 irreducible k-points. The sums over the Fermi surface are at 300 K, without spin–orbit coupling. The plasma frequency is Drude's, unscreened. All electrons are taken to have one mean free path λ, which isn't calculated. Correlations that make electrons heavier are left out."], "structure": {"cell": {"a": 6.546, "b": 12.609, "c": 5.69}, "sites": [["Pd", "4a", 0, 0, 0.25], ["Pd", "8g", 0, 0.2303, 0.25], ["Pd", "8j", 0.1852, 0.4007, 0], ["Sn", "8j", 0.2215, 0.6191, 0]], "relaxed_in": "r²SCAN", "starting_structure": "a calculated one from the Alexandria database"}, "values": {"plasma_frequency_eV": 4.89, "rms_fermi_velocity_1e5_m_per_s": 6.37, "resistivity_times_mean_free_path_1e-16_ohm_m2": 13.8, "lowest_plasma_frequency_eV": 4.25, "highest_plasma_frequency_eV": 5.68, "resistivity_times_mean_free_path_along_best_axis_1e-16_ohm_m2": 10.6, "resistivity_times_mean_free_path_along_worst_axis_1e-16_ohm_m2": 17.8}, "ground_state": {"method": "r²SCAN", "program": "dft", "energy_above_hull_meV_per_atom": 16, "magnetic_order": "none"}, "notes_on_the_results": {"notes": ["The plasma frequency is 5.68 eV along a, 4.63 along b and 4.25 along c, with a root mean square of 4.89. On their own k-mesh, these sums have 0.38 states per eV and atom at the Fermi level.", "The resistivity times λ is 10.6 × 10⁻¹⁶ Ω m² along a, 15.0 along b and 17.8 along c, with a harmonic mean of 13.8."]}, "run_times": {"this_property": ["r²SCAN single point with band energies, 13 runs (14 atoms, 200 k-points): from 17 s (bands at 65 k-points) to 51 s (bands at 689 k-points) on 16 vCPUs (AMD EPYC), summing to 7.8 min.", "BoltzTraP2, band interpolation and Boltzmann transport, 5 runs (14 atoms): from 6 s (6 bands, 65 irreducible k-points) to 47 s (8 bands, 2,758 irreducible k-points) on 4 vCPUs (AMD EPYC), summing to 75 s.", "Together these used 2.1 vCPU-hours."]}}